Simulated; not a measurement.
{"formula": "Sc5Sn3", "space_group": "P6_3/mcm", "property": "relaxed structure and ground state", "method": {"name": "optB86b-vdW", "program": "VASP 6.6.1", "in_general": "The crystal is relaxed with density functional theory in VASP, a plane-wave PAW code, using optB86b-vdW, a nonlocal van der Waals functional, with spin. DFT starts from a learned potential's guess (PET-MAD or PET-OMat) where that lies near the starting structure, and from the starting structure too where the guess goes far. A few collinear magnetic orders are tried wherever a moment survives, and the relaxation keeps the starting symmetry unless such an order lowers it. All this is at 0 K, for perfectly ordered crystals, without zero-point energy, spin–orbit coupling or a Hubbard U. VASP gives the energies, forces and stresses, and our own optimiser moves the atoms and the cell, with the stress corrected for the finite cutoff."}, "values": {"volume_Å3_per_atom": 22.97, "density_g_per_cm3": 5.25, "formation_energy_eV_per_atom": -0.73, "band_gap_eV": 0.0, "magnetic_order": "none"}, "structure": {"cell": {"a": 8.384, "c": 6.038}, "sites": [["Sc", "4d", "1/3", "2/3", 0], ["Sc", "6g", 0.2358, 0, 0.25], ["Sn", "6g", 0.6053, 0, 0.25]], "relaxed_in": "optB86b-vdW", "starting_structure": "a measured one from the Crystallography Open Database", "before_relaxation": {"space_group": "P6_3/mcm", "cell": {"a": 8.35, "c": 6.055}, "sites": [["Sc", "4d", "1/3", "2/3", 0], ["Sc", "6g", 0.2376, 0, 0.25], ["Sn", "6g", 0.6049, 0, 0.25]]}}, "measured": ["Measured at an unlisted temperature: a = 8.350 Å and c = 6.055 Å (Derkach et al., Zeitschrift für Kristallographie - New Crystal Structures 212, 290, 1997; COD 8104090). The relaxed volume is 0.5% larger. In the measured cell, the relaxed fractional coordinates put every atom within 0.02 Å of its measured place."], "notes_on_the_results": {"notes": ["Relaxed Sc₅Sn₃: space group P6_3/mcm, 16 atoms in the primitive cell, 22.97 Å³ per atom, 5.25 g/cm³", "Neighbours: Sc1 has 6 Sn at 2.99 Å and 8 Sc (2 at 3.02 and 6 at 3.61 Å). Sc2 has 5 Sn (2 at 2.88, 1 at 3.10 and 2 at 3.30 Å) and 10 Sc (2 at 3.42 and 8 at 3.61 Å). Sn has 9 Sc at 2.88 to 3.30 Å and 2 Sn at 3.50 Å.", "Formation energy: −0.730 eV per atom, from hcp Sc (space group P6_3/mmc) and white Sn (space group I4_1/amd; optB86b-vdW puts this form 23 meV per atom lower than grey Sn).", "Magnetism: no moments. No lower state came from starting with parallel spins.", "Band gap (optB86b-vdW): none, so it is a metal. The density of states at the Fermi level, averaged over about 0.1 eV, is 0.66 per eV per atom."]}, "run_times": {"this_calculation": ["VASP, optB86b-vdW single point, 4 runs (16 atoms): from 2.1 min (96 k-points, light settings) to 4.8 min (175 k-points) on 32 vCPUs (AMD EPYC), summing to 13 min.", "The learned potential PET-OMat, finite-difference Hessian to precondition DFT's relaxation (16 atoms): 9 s on 4 vCPUs (AMD EPYC).", "VASP, optB86b-vdW relaxation (16 atoms, 80 k-points, 4 steps): 6.2 min on 32 vCPUs (AMD EPYC).", "VASP, optB86b-vdW single point with band energies (16 atoms, 175 k-points, bands at 64 k-points): 13 min on 32 vCPUs (AMD EPYC).", "Together these used 17 vCPU-hours."]}}